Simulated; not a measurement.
{"reaction": "Ga(SiH3)3 → Ga(SiH3)2 + SiH3", "what": "Loss of SiH3 from tris(silyl)gallium as a radical, in the gas", "ligands": {"SiH3": "silyl"}, "about": "Each species is calculated as one uncharged molecule in vacuum, in its lowest form found, whatever its form in a real solid, liquid or vapour. Molecules are chosen to fill series, and some have never been made.", "series": ["Loss of SiH3 from M(SiH3)3 as a radical, in the gas", "Loss of X from GaX3 as a radical, in the gas", "Loss of SiH3 from Ga(SiH3)Z2 as a radical, in the gas"], "method": {"program": "The DFT code, in Gaussian basis sets, with all electrons and scalar relativity (X2C).", "structures": "Shapes, conformers and spins were searched with the learned potential OrbMol-v2. The lowest few of each spin were then relaxed in PBE0-D3(BJ), which also gave the harmonic vibrations. That used x2c-TZVPPall on C and H, and the energies' basis on other atoms.", "energies": "Single points on those structures, each with a search for lower electronic states, in x2c-TZVPPall (quadruple zeta from K on) with added diffuse functions, and with no counterpoise correction. Open shells are unrestricted, and so is a singlet where that lowers it. Each species has the spin that is lowest in ωB97M-V, which is the main method. ωB97M(2) is a double hybrid.", "CCSD(T)": "On restricted Hartree–Fock orbitals, in x2c-TZVPPall, plus MP2's change on going to x2c-QZVPPall with added diffuse functions. Hf to Hg instead have cc-pwCVTZ-PP and cc-pwCVQZ-PP, with core potentials. The valence is correlated, with any shells just under it, and the rest is frozen. It isn't extrapolated to a complete basis.", "thermal_terms": "An ideal gas at 1 bar, of rigid rotors with PBE0-D3(BJ)'s unscaled harmonic vibrations. The entropy of modes under about 100 cm⁻¹ is damped by Grimme's formula. Only one conformer counts, so entropies and free energies of floppy molecules are rough. All the methods share these terms, and the spin–orbit shift.", "charges_and_bond_orders": "Intrinsic charges and spin populations come from the DFT code's own form of intrinsic atomic orbitals, and bond orders are Wiberg–Mayer indices in similar orbitals.", "spin_orbit_coupling": "Only degenerate radicals' first-order lowering is counted, from their PBE0 orbitals, or for a free atom from the DFT code's built-in PBE atom."}, "check_against_measurements": "This reaction counts as unchecked, as the check had too few cases like it. On 36 measured main-group bond enthalpies (nearly all to H, halogens or alkyls, and none of them to Ga or In), ωB97M-V is off by a mean of 10 kJ/mol (3.1%), and passes the marks that were set beforehand.", "check_of_the_search": "Of 139 random reactions that were searched again, with 2.5 times the effort and other random starts, 0 of 263 species and 2 of 32 saddles came out over 4 kJ/mol lower. The largest fall in a barrier was 41 kJ/mol (13%). The reaction enthalpies moved by a mean of 0.1 kJ/mol (0.04%). That leaves out 1 whose repeat hadn't ended.", "products_less_reactants": {"enthalpy_at_298_K_kJ_per_mol": {"ωB97M-V": 276.4, "PBE0-D3(BJ)": 268.1, "r²SCAN-D4": 258.4, "ωB97M(2)": 279.5, "CCSD(T)": 277.3}, "agreement": "The 5 values agree on its sign. They span 21 kJ/mol, or 8% of ωB97M-V's.", "its_parts_kJ_per_mol": {"ωB97M-V electronic energy": 284.8, "spin–orbit shift": 0.0, "PBE0-D3(BJ) zero-point energy": -10.0, "heating to 298 K": 1.6}, "PBE0-D3(BJ)_entropy_at_298_K_J_per_mol_K": 163, "ωB97M-V_Gibbs_energy_at_1_bar_kJ_per_mol": {"298 K": 228, "500 K": 193, "700 K": 159}, "D3(BJ)_dispersion's_part_of_PBE0's_value_kJ_per_mol": 7.2}, "the_broken_bond_in_PBE0-D3(BJ)": {"ligand": "SiH3", "distances_Å": {"Ga–Si": 2.408}, "bond_order": 0.98, "relaxed_force_constant_N_per_m": 130, "ligand's_intrinsic_charge_e": -0.05, "ligand's_Bader_charge_e": -0.11, "electronic_energy_to_part_the_unrelaxed_fragments_kJ_per_mol": 279, "their_relaxation_afterwards_kJ_per_mol": {"the rest": -1, "the ligand": -2}}, "ceilings_on_the_rate": {"method": "A rough ceiling, as no path was searched: the equilibrium constant, times the rate at which the two products would rejoin if every collision of hard spheres 5 Å across did so, and at most kT/h. A barrier to rejoining, a change of spin or the need to line up makes the real rate lower, perhaps by powers of ten. It's the forward rate alone, in the high-pressure limit, so a small molecule at a reactor's pressure can be far slower, and a surface far faster. The rates aren't checked against measurements, and an error of 10 kJ/mol changes one 8-fold at 300 °C. The methods share their entropies, whose error can be tenfold too, and isn't in the spread.", "200 °C": {"log10_of_the_rate_per_s": {"ωB97M-V": -12.0, "PBE0-D3(BJ)": -11.0, "r²SCAN-D4": -10.0, "ωB97M(2)": -12.3, "CCSD(T)": -12.1}, "spread_across_methods_in_powers_of_ten": 2.3, "in_ωB97M-V": {"set_by": "the products' parting", "ΔH_kJ_per_mol": 275, "log10_of_the_prefactor_of_exp(−ΔH/RT)_per_s": 18.4}}, "300 °C": {"log10_of_the_rate_per_s": {"ωB97M-V": -6.6, "PBE0-D3(BJ)": -5.9, "r²SCAN-D4": -5.0, "ωB97M(2)": -6.9, "CCSD(T)": -6.7}, "spread_across_methods_in_powers_of_ten": 1.9, "in_ωB97M-V": {"set_by": "the products' parting", "ΔH_kJ_per_mol": 273, "log10_of_the_prefactor_of_exp(−ΔH/RT)_per_s": 18.3}}, "400 °C": {"log10_of_the_rate_per_s": {"ωB97M-V": -2.9, "PBE0-D3(BJ)": -2.2, "r²SCAN-D4": -1.5, "ωB97M(2)": -3.1, "CCSD(T)": -2.9}, "spread_across_methods_in_powers_of_ten": 1.6, "in_ωB97M-V": {"set_by": "the products' parting", "ΔH_kJ_per_mol": 272, "log10_of_the_prefactor_of_exp(−ΔH/RT)_per_s": 18.2}}}, "species": [{"species": "Ga(SiH3)3", "name": "tris(silyl)gallium", "formula": "H9GaSi3", "spin": "singlet", "starts_relaxed": {"by the learned potential": 16, "by DFT, until clearly higher": 3}, "in_PBE0-D3(BJ)": {"bonds_to_the_centre": [{"ligand": "SiH3", "count": 3, "distances_Å": {"Ga–Si": 2.407}, "bond_order": 0.98, "relaxed_force_constant_N_per_m": 130, "ligand's_intrinsic_charge_e": -0.05}], "angles_degrees": {"Si–Ga–Si": [119, 122]}, "centre's_charge_e": {"intrinsic": 0.15, "Bader": 0.32}, "dipole_moment_D": 0.08, "highest_filled_level_eV": -7.26, "orbital_gap_eV": 4.66, "zero_point_energy_kJ_per_mol": 190.5, "entropy_at_298_K_J_per_mol_K": 419, "strongest_harmonic_infrared_bands_[cm⁻¹,km/mol]": [[836, 955], [930, 106], [2182, 215], [2199, 252], [2208, 277]], "atoms_Å": "Ga 0.000 0.000 0.000; Si -1.634 0.377 1.727; H -1.049 0.800 3.028; H -2.600 1.424 1.291; H -2.407 -0.877 1.957; Si -0.752 -0.670 -2.187; H -2.154 -0.261 -2.476; H 0.119 -0.144 -3.273; H -0.694 -2.160 -2.247; Si 2.357 0.270 0.399; H 2.739 0.037 1.819; H 3.187 -0.618 -0.460; H 2.709 1.680 0.061"}}, {"species": "Ga(SiH3)2", "name": "bis(silyl)gallium", "formula": "H6GaSi2", "spin": "doublet", "⟨S²⟩_in_ωB97M-V": 0.753, "starts_relaxed": {"by the learned potential": 16, "by DFT, until clearly higher": 3}, "in_PBE0-D3(BJ)": {"bonds_to_the_centre": [{"ligand": "SiH3", "count": 2, "distances_Å": {"Ga–Si": 2.434}, "bond_order": 0.99, "relaxed_force_constant_N_per_m": 110, "ligand's_intrinsic_charge_e": -0.06}], "angles_degrees": {"Si–Ga–Si": [126]}, "centre's_charge_e": {"intrinsic": 0.11, "Bader": 0.21}, "centre's_intrinsic_spin_population": 0.79, "dipole_moment_D": 0.23, "highest_filled_level_eV": -5.32, "orbital_gap_eV": 2.74, "zero_point_energy_kJ_per_mol": 125.1, "entropy_at_298_K_J_per_mol_K": 364, "strongest_harmonic_infrared_bands_[cm⁻¹,km/mol]": [[818, 672], [939, 82], [2176, 179], [2191, 163], [2207, 181]], "atoms_Å": "Ga 0.000 0.000 0.000; Si 2.335 -0.674 -0.129; H 3.236 -0.039 0.874; H 2.365 -2.149 0.091; H 2.890 -0.405 -1.483; Si -1.149 0.840 1.974; H -1.149 2.328 1.865; H -0.529 0.474 3.280; H -2.565 0.385 1.992"}}, {"species": "SiH3", "name": "silyl radical", "formula": "H3Si", "smiles": "[SiH3]", "spin": "doublet", "⟨S²⟩_in_ωB97M-V": 0.751}], "run_times": ["search over shapes, conformers and spins, with the learned potential OrbMol-v2, 3 runs (4 to 13 atoms): 11 to 17 s each on 4 vCPUs (AMD EPYC).", "PBE0-D3(BJ) relaxations and vibrations, in the DFT code, 3 runs (4 to 13 atoms): 9 to 260 s each on 4 vCPUs (AMD EPYC).", "single points in four functionals, with PBE0's charges and bond orders, in the DFT code, 3 runs (4 to 13 atoms): 11 to 103 s each on 4 vCPUs (AMD EPYC).", "CCSD(T) in a triple-zeta basis, and MP2 in a quadruple-zeta one, in the DFT code (13 atoms): 47 s on 16 vCPUs (AMD EPYC).", "CCSD(T) in a triple-zeta basis, and MP2 in a quadruple-zeta one, in the DFT code (9 atoms): 76 s on 8 vCPUs (Intel Xeon).", "CCSD(T) in a triple-zeta basis, and MP2 in a quadruple-zeta one, in the DFT code (4 atoms): 4 s on 4 vCPUs (AMD EPYC).", "PBE0-D3(BJ) single points of the two unrelaxed fragments, in the DFT code (9 atoms): 11 s on 4 vCPUs (AMD EPYC)."]}